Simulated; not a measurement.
{"formula": "TlSbS2", "space_group": "P-1", "property": "relaxed structure and ground state", "method": {"name": "BEEF-vdW", "program": "VASP 6.6.1", "in_general": "The crystal is relaxed with density functional theory in VASP, a plane-wave PAW code, using BEEF-vdW, a nonlocal van der Waals functional that was trained on molecules, solids and surfaces, with spin. DFT starts from a learned potential's guess (PET-MAD or PET-OMat) where that lies near the starting structure, and from the starting structure too where the guess goes far. A few collinear magnetic orders are tried wherever a moment survives, and the relaxation keeps the starting symmetry unless such an order lowers it. All this is at 0 K, for perfectly ordered crystals, without zero-point energy, spin–orbit coupling or a Hubbard U. VASP gives the energies, forces and stresses, and our own optimiser moves the atoms and the cell, with the stress corrected for the finite cutoff.", "caveats": ["Spin–orbit coupling, which is left out, may narrow this gap. In our tests on 202 insulators with thallium, pooled over methods from PBE and r²SCAN to hybrids and G₀W₀, it took 0.15 eV off the gap in the median, and up to 1.0."]}, "structure": {"cell": {"a": 6.409, "b": 7.08, "c": 12.176, "alpha": 104.59, "beta": 96.69, "gamma": 108.91}, "sites": [["Tl", "2i", 0.0922, 0.2967, 0.1776], ["Tl", "2i", 0.3842, 0.7263, 0.5687], ["Sb", "2i", 0.1351, 0.199, 0.6733], ["Sb", "2i", 0.439, 0.7958, 0.0785], ["S", "2i", 0.0833, 0.1765, 0.4046], ["S", "2i", 0.1781, 0.2234, 0.8931], ["S", "2i", 0.467, 0.8197, 0.8613], ["S", "2i", 0.4748, 0.7966, 0.3175]], "relaxed_in": "BEEF-vdW", "starting_structure": "a measured one from the Crystallography Open Database", "before_relaxation": {"space_group": "P-1", "cell": {"a": 6.123, "b": 6.293, "c": 11.838, "alpha": 101.34, "beta": 98.39, "gamma": 103.21}, "sites": [["Tl", "2i", 0.0616, 0.3084, 0.1619], ["Tl", "2i", 0.3944, 0.7154, 0.582], ["Sb", "2i", 0.0961, 0.2163, 0.6583], ["Sb", "2i", 0.4641, 0.7844, 0.093], ["S", "2i", 0.088, 0.18, 0.4044], ["S", "2i", 0.132, 0.221, 0.8806], ["S", "2i", 0.485, 0.811, 0.8603], ["S", "2i", 0.499, 0.778, 0.3231]]}}, "values": {"volume_Å3_per_atom": 30.86, "density_g_per_cm3": 5.25, "formation_energy_eV_per_atom": -0.392, "band_gap_eV": 1.6, "least_direct_gap_eV": 1.64, "magnetic_order": "none"}, "measured": ["Measured at an unlisted temperature: a = 6.123 Å, b = 6.293 Å, c = 11.838 Å, α = 101.34°, β = 98.39° and γ = 103.21° (Rey et al., Acta Crystallographica C, 1983; COD 9007704). The relaxed volume is 15.8% larger. In the measured cell, the relaxed fractional coordinates put the farthest atom 0.33 Å from its measured place. One Tl atom's nearest Tl in the measured crystal lies at 3.61 Å, and in the relaxed one those two lie 4.03 Å apart. Either the calculation or the measurement may be at fault, since published coordinates are often much less sure than the cell."], "notes_on_the_results": {"notes": ["Relaxed TlSbS₂: space group P-1, 16 atoms in the primitive cell, 30.86 Å³ per atom, 5.25 g/cm³", "Neighbours: Tl1 and Tl2 have 6 S at 3.08 to 3.63 Å. Sb1 has 4 S (3 at 2.44 to 2.61 and 1 at 3.21 Å) [SbS₃ trigonal pyramid]. Sb2 has 4 S at 2.48 to 2.89 Å [SbS₄, all to one side, with angles of 83 to 172°]. S1 has 2 Sb at 2.44 and 3.21 Å and 4 Tl at 3.09 to 3.63 Å. S2 has 2 Sb at 2.49 and 2.61 Å (97° apart) and 2 Tl at 3.35 and 3.51 Å. S3 has 2 Sb at 2.48 and 2.71 Å (93° apart) and 3 Tl (1 at 3.24, 1 at 3.35 and 1 at 3.40 Å). S4 has 2 Sb at 2.48 and 2.89 Å and 3 Tl (1 at 3.08, 1 at 3.31 and 1 at 3.44 Å). The shortest Sb–Sb distance is 3.78 Å.", "DFT ends in this structure both from the starting structure and from a learned potential's guess.", "Formation energy: −0.392 eV per atom, from hcp Tl (space group P6_3/mmc), rhombohedral Sb (space group R-3m) and orthorhombic S₈ (space group Fddd).", "Magnetism: no moments survive from a start with parallel spins.", "Band gap (BEEF-vdW): 1.60 eV, indirect, from the zone-boundary point k = (0.5, 0, 0) to a point near k = (0.45, −0.38, 0.29). The least direct gap is 1.64 eV, at the zone-boundary point k = (0.5, 0, 0). Spin–orbit coupling, which is left out, may narrow this gap. In our tests on 202 insulators with thallium, pooled over methods from PBE and r²SCAN to hybrids and G₀W₀, it took 0.15 eV off the gap in the median, and up to 1.0. Here k is in the reciprocal axes of the conventional cell."]}, "run_times": {"this_calculation": ["VASP, BEEF-vdW single point, 2 runs (16 atoms, 18 k-points, spin-polarised, light settings): 3.0 to 3.1 min each on 32 vCPUs.", "The learned potential PET-OMat, finite-difference Hessian to precondition DFT's relaxation, 5 runs (16 atoms): 11 to 13 s each on 4 vCPUs (AMD EPYC), summing to 60 s.", "VASP, BEEF-vdW relaxation, 5 runs (16 atoms): from 2.7 min (8 k-points, 3 steps) to 19 min (18 k-points, 11 steps) on 32 vCPUs, summing to 50 min.", "VASP, BEEF-vdW single point with band energies (16 atoms, 24 k-points, bands at 167 k-points): 22 min on 32 vCPUs (AMD EPYC).", "Together these used 42 vCPU-hours."]}}